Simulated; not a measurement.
{"formula": "BaIn3Ge", "space_group": "I4mm", "property": "orbital make-up of the electronic states", "method": {"name": "r²SCAN, with Löwdin's projections of the states", "program": "our DFT code", "known_error": "In our tests on 61 crystals, our DFT code and VASP agreed within 0.05 eV on a centre and 1 point on a share nine times in ten, but another choice of orbitals often changes a share by 10 to 60% of itself, and typically moves a centre by 0.1 eV, or by 0.3 for an early metal's d and 0.7 for a metal's p."}, "notes": ["Our DFT code projects the states on free atoms' orbitals, made orthogonal by Löwdin's method, and our own script averages over energy, so counts and shares are approximate.", "A shell's centre is the mean energy of the middle 80% of its filled states, over all its element's atoms, and its marks are the means around their 10% and 90% points. Its count includes its share of the bonds, so a formally empty shell has one too.", "Energies are from the Fermi level, and states are counted down to −17 eV. A shell may have gaps between its marks, so its centre is a mean and needn't be a level. Weight in a distant band can pull a mark far out, and the centre too.", "Densities of states are of both spins, and are converged to about 5%, except beside narrow peaks and in dips. Those at the Fermi level are averaged over about 0.1 eV, so beside a steep edge they take in its tail.", "The rest of the states lies in shells that aren't named, such as most elements' outer s, or in no orbital, as between the atoms. Most metals' empty p shells aren't projected on, so their neighbours' counts and shares take in part of that weight.", "The empty d shell of Ba is projected on for the shares, and not for the counts.", "The d shell of Ba is wide enough to take in part of the neighbours' states, so its weight at the Fermi level can be too high.", "These states are calculated without spin–orbit coupling, which would split Ba 5p and In 5p."], "values": {"filled_shells": {"Ba 5p": {"electrons_per_atom": 6.0, "centre_eV": -14.55, "lower_mark_eV": -14.7, "upper_mark_eV": -14.3}, "In 5s": {"electrons_per_atom": 1.2, "centre_eV": -5.69, "lower_mark_eV": -9.1, "upper_mark_eV": -1.8}, "In 5p": {"electrons_per_atom": 2.2, "centre_eV": -3.33, "lower_mark_eV": -9.0, "upper_mark_eV": -0.8}, "Ge 4s": {"electrons_per_atom": 1.4, "centre_eV": -8.71, "lower_mark_eV": -10.1, "upper_mark_eV": -3.7}, "Ge 4p": {"electrons_per_atom": 3.0, "centre_eV": -3.15, "lower_mark_eV": -6.5, "upper_mark_eV": -1.1}}, "states_at_the_fermi_level_per_eV_per_atom": 0.23, "mean_states_per_eV_per_atom_in_ranges_from_the_fermi_level": {"−1.5 to 0 eV": 0.34, "−0.3 to 0 eV": 0.23, "0 to 0.3 eV": 0.34, "0 to 1.5 eV": 0.49}, "shares_at_the_fermi_level_percent": {"In 5p": 44, "Ba 5d": 18, "In 5s": 14, "Ge 4p": 13, "Ge 4s": 5, "the rest": 6}, "states_at_the_fermi_level_per_eV_per_atom_of_its_element": {"Ba 5d": 0.21, "In 5s": 0.054, "In 5p": 0.17, "Ge 4s": 0.059, "Ge 4p": 0.15}}, "structure": {"cell": {"a": 5.077, "c": 11.135}, "sites": [["Ba", "2a", 0, 0, 0], ["In", "2a", 0, 0, 0.3792], ["In", "4b", 0, 0.5, 0.2415], ["Ge", "2a", 0, 0, 0.6218]], "relaxed_in": "r²SCAN", "starting_structure": "a calculated one from the Alexandria database"}, "ground_state": {"method": "r²SCAN", "program": "our DFT code", "energy_above_hull_meV_per_atom": 47, "magnetic_order": "none"}, "notes_on_the_results": {"notes": ["Within 1.5 eV of the Fermi level the density of states, per eV and atom and averaged over about 0.1 eV, is highest (0.71) at +0.45 eV. Within 1.5 eV of the Fermi level it is lowest (0.22) at −0.10 eV.", "The remaining notes are on the crystal's structure and ground state.", "The crystal's relaxation began in space group Imm2 with 5 atoms in the primitive cell, and ended within 0.03 Å of the higher symmetry of space group I4mm."]}, "run_times": {"this_property": ["Our DFT code, r²SCAN single point with density of states, 2 runs (5 atoms, 8×8×8 k-mesh, 14×14×14 k-mesh for the density of states): 55 to 59 s each on 4 vCPUs (AMD EPYC).", "Of these, the runs added for the analysis of the shells (methods run: r²SCAN) used 3.9 vCPU-minutes.", "Of these, the runs added for the analysis of the Fermi level (methods run: r²SCAN) used 3.7 vCPU-minutes.", "A calculation may also rest on runs that weren't added for it."]}}